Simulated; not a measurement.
{"formula": "Rb2W3O9(TeO3)", "space_group": "P31c", "property": "band gap", "method": {"name": "HSE06, without phonons or spin–orbit coupling, but for the values that name the coupling", "program": "dft"}, "notes": ["The change that spin–orbit coupling makes to the gap is from HSE06 made self-consistent with it.", "HSE06's band edges weren't searched for again with the coupling, so its gap with that may really be narrower."], "caution": "The crystal's structure or ground state is in some doubt; see the notes after the results.", "structure": {"cell": {"a": 7.315, "c": 12.216}, "sites": [["Rb", "2b", "1/3", "2/3", 0], ["Rb", "2b", "1/3", "2/3", 0.3826], ["W", "6c", 0.1452, 0.339, 0.7137], ["Te", "2a", 0, 0, 0.4549], ["O", "6c", 0.0881, 0.5487, 0.7534], ["O", "6c", 0.1273, 0.248, 0.2033], ["O", "6c", 0.1322, 0.2616, 0.8811], ["O", "6c", 0.1941, 0.3932, 0.5743]], "relaxed_in": "r²SCAN", "starting_structure": "a measured one from the Crystallography Open Database"}, "values": {"band_gap_eV": 4.12, "gap_type": "direct", "valence_top_at": "Γ", "conduction_bottom_at": "Γ", "least_direct_gap_eV": 4.12, "band_gap_with_spin_orbit_eV": 3.9, "least_direct_gap_with_spin_orbit_eV": 3.9}, "ground_state": {"method": "r²SCAN", "program": "dft", "energy_above_hull_meV_per_atom": 0, "band_gap_eV": 3.22, "band_gap_with_spin_orbit_eV": 3.01, "magnetic_order": "none"}, "notes_on_the_results": {"notes": ["The remaining notes are on the crystal's structure and ground state.", "The crystal's relaxation moved far from the starting structure.", "The ground state's band edges weren't searched for again with spin–orbit coupling, so its gap with that may be too wide."], "on_the_method": {"known_error": "In our tests on 35 oxides of early transition metals to which it gave over 4 eV, HSE06's gap was always wider than the measured one, mostly an edge of absorption, by 1.0 eV on average."}}, "run_times": {"this_property": ["HSE06 single point with band energies, 2 runs (36 atoms, 12 k-points): 48 s (bands at 1 k-point) and 1.7 min (bands at 4 k-points) on 16 vCPUs (AMD EPYC).", "HSE06+SOC single point with band energies (36 atoms, 12 k-points, bands at 1 k-point): 3.5 min on 32 vCPUs (AMD EPYC).", "Together these used 2.5 vCPU-hours."]}}